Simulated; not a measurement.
{"about": "The threshold displacement energy is the least kinetic energy that one atom of a crystal has to be given for a defect to be left behind. It decides which ions and electrons damage the crystal in plasma etching, ion implantation and electron microscopy, and it depends strongly on the direction of the kick.", "case": "In, bonded to 4 As, in InGaAs2 (CuAu-ordered zinc blende structure), kicked in one direction (random direction 1, along [0.59 −0.24 1], 47° from pointing at a bonded neighbour)", "series": ["Displacing In, bonded to 4 As, in InGaAs2 (CuAu-ordered zinc blende structure), as the kick's direction (indexed in pseudo-cubic axes) changes", "Displacing an atom A, bonded to 4 Z, in crystals AXZ2 of the CuAu-ordered zinc blende structure, with the kick's direction fixed (random direction 1, along [0.59 −0.24 1], 47° from pointing at a bonded neighbour), as the crystal changes"], "method": "Born–Oppenheimer molecular dynamics in r²SCAN, in VASP (plane waves to 300 eV, the PAW files In_d_GW, Ga, As, one mean-value k-point, no spin, and Gaussian smearing of 0.1 eV), in a cell of 144 atoms at the lattice constants of r²SCAN. One atom of the relaxed crystal is given the kick, and our own velocity Verlet integrator moves the atoms on VASP's forces. Friction on the half of the atoms that lie farthest from the kick stands in for the rest of the crystal. A trajectory ends once every atom is back on a site of its own element, though not necessarily its first one, or once the damage has stopped changing. What is left is then relaxed, and counts as damage if an atom is still out of place and the cell lies over 0.5 eV above the perfect one. The kick is raised in strides of 20%, or more while no atom gets far, and the first stride that leaves damage is halved. Where an atom first went over 1.8 bonds and came back, at under two thirds of the threshold, the kicks 9.5% on either side are tried too. This ordered crystal stands in for the alloy in chips, which is random.", "limits": "The nuclei are classical and start at rest, with no thermal or zero-point motion, which would blur the threshold. The electrons stay in their lowest state without spin, so excited states and doping play no part. The cell as a whole is neutral, though a vacancy and an interstitial in it can take opposite charges. Damage counts as lasting if it's still there at the end, however small the barrier to its healing, so much of it may not survive at room temperature. A stronger kick doesn't always leave more damage, and a narrow window of damage can be missed between the kicks that were tried, or below them.", "tests_of_the_method": "The cell's size, the friction and the rules for ending a trajectory were tested without DFT, on 180 thresholds in eight classical models of Si, diamond, SiC, GaN, CdTe, quartz and MgO, against longer runs in cells of about 4,000 atoms with no friction, and with the damage relaxed in both. Of the thresholds for any damage, 60% were the same and 86% within 20%, but 8% differed by over a factor of 1.5, and those for a vacancy and an interstitial did about as well. In the same models a search in steps of 9.5% found a lower window of damage in a tenth of the cases, a median 30% lower. The PAW files' errors at short range are from two free atoms' energy in r²SCAN, in VASP at 400 eV, less that with all electrons, in PySCF. Of 24 relaxed vacancy–interstitial pairs that were drawn at random (in Al2O3, AlN, GaAs, Ge, MgO, Si3N4, SiC, SiGe, SiO2), and run for 0.5 ps at about 250 K, 24 lasted. ", "lab_check": "In tetrahedral semiconductors this method passed its check against measurements. It sets r²SCAN's least threshold for a vacancy and an interstitial, over 10 to 16 directions, against one study's least threshold for each atom, as measured by irradiation with electrons: Si in Si, 10.4 against 12.9 eV (−19%, Loferski and Rappaport, Phys. Rev. 111, 432 (1958)); Ge in Ge, 9.52 against 14.5 eV (−34%, Loferski and Rappaport, Phys. Rev. 111, 432 (1958)); C in diamond, 31.1 against 35 eV (−11%, Phys. Rev. B 14, 3690 (1976)); C in SiC (3C), 18 against 21 eV (−14%, Limoge, C. R. Physique 9, 370 (2008)); As in GaAs, 10.4 against 10 eV (+4%, Barry et al., IEEE Trans. Nucl. Sci. 37, 1726 (1990)); P in InP, 10.4 against 8 eV (+30%, Massarani and Bourgoin, Phys. Rev. B 34, 2470 (1986)); Ga in GaN, 23.7 against 19 eV (+25%, IEEE Trans. Nucl. Sci. (2002)). The median error is 19%, against a pass mark of 25%. Of the 13 pairs whose measured values differ by a factor of 1.5 or more, 11 are in the right order, against a mark of 80%, and the error in their log ratios is 32% of those ratios' size, against a mark of 50%. Our rule for an empty site was changed after InP's first results had been seen. That is 7 of the 14 atoms that were planned, and the rest were left out for their cost and their little use in chips. Indium in InP wasn't among them, as its two measurements disagree (3 to 4 eV, and 6.7), but our 10.4 eV is at least 55% over both, and with 6.7 the pairs' order would just miss its mark. Our damage may be among any element and has to last only a picosecond or less, whereas a measurement is put down to one element, and sees only defects that last far longer.", "crystal_in_r²SCAN": {"name": "InGaAs2 (CuAu-ordered zinc blende structure)", "axes_in_which_directions_are_indexed_Å": {"a": [4.153, 4.153, 0.0], "b": [-4.153, 4.153, 0.0], "c": [0.0, 0.0, 5.921]}, "volume_per_atom_Å³": 25.53, "masses_Da": {"In": 114.82, "Ga": 69.72, "As": 74.92}, "shortest_distance_between_the_supercell's_images_Å": 17.2, "the_struck_atom's_bonds_Å": {"As": [2.62, 2.62, 2.62, 2.62]}, "the_struck_atom's_Bader_charge": 0.78, "mean_Bader_charges": {"In": 0.78, "Ga": 0.68, "As": -0.73}}, "direction": {"name": "random direction 1, along [0.59 −0.24 1], 47° from pointing at a bonded neighbour", "unit_vector": [0.49, 0.211, 0.846], "atoms_near_its_line": [{"element": "As", "ahead_Å": 0.91, "aside_Å": 2.46}, {"element": "As", "ahead_Å": 1.79, "aside_Å": 1.91}, {"element": "Ga", "ahead_Å": 3.96, "aside_Å": 1.31}, {"element": "As", "ahead_Å": 4.67, "aside_Å": 1.07}]}, "threshold_displacement_energy_in_r²SCAN": {"for_any_lasting_damage": {"eV": 12.5, "between_eV": [11.9, 13.1]}, "for_a_vacancy_and_an_interstitial": {"eV": 12.5, "between_eV": [11.9, 13.1]}, "about": "Each is the middle of the two kicks that it lies between. The second needs an empty site: one that is left over when as many sites as possible are each given an atom of their own, within 0.8 of their shortest bond, or 0.65 for an atom of another element that has a nearer site. The second is usually sought up to three times the first, or 153 eV. The first also counts switched bonds and swapped atoms, if they cost over 0.5 eV. Either counts damage among any of the crystal's elements, and not only the struck one."}, "kicks_tried_in_r²SCAN": [{"kick_eV": 6.91, "outcome": "no damage: the crystal healed", "farthest_move_of_the_struck_atom_Å": 2.55, "most_kinetic_energy_of_another_atom_eV": 2.2, "fs": 509, "steps": 82, "drift_in_energy_as_percent_of_the_kick": 2.0}, {"kick_eV": 8.29, "outcome": "no damage: the crystal healed", "farthest_move_of_the_struck_atom_Å": 2.8, "most_kinetic_energy_of_another_atom_eV": 1.8, "fs": 525, "steps": 85, "drift_in_energy_as_percent_of_the_kick": 2.1}, {"kick_eV": 9.95, "outcome": "no damage: the crystal healed", "farthest_move_of_the_struck_atom_Å": 3.18, "most_kinetic_energy_of_another_atom_eV": 1.4, "fs": 644, "steps": 103, "drift_in_energy_as_percent_of_the_kick": 2.0}, {"kick_eV": 11.9, "outcome": "no damage: the crystal healed", "farthest_move_of_the_struck_atom_Å": 3.71, "most_kinetic_energy_of_another_atom_eV": 1.4, "fs": 799, "steps": 124, "drift_in_energy_as_percent_of_the_kick": 0.0}, {"kick_eV": 13.1, "outcome": "damage (empty sites: 1 In; atoms between sites or sharing one: 1 Ga; atoms on another element's site: 1 In)", "farthest_move_of_the_struck_atom_Å": 4.57, "most_kinetic_energy_of_another_atom_eV": 1.6, "stored_energy_eV": 3.86, "fs": 1277, "steps": 189, "drift_in_energy_as_percent_of_the_kick": -1.6}, {"kick_eV": 14.3, "outcome": "damage (empty sites: 1 In; atoms between sites or sharing one: 1 In)", "farthest_move_of_the_struck_atom_Å": 5.45, "most_kinetic_energy_of_another_atom_eV": 2.1, "stored_energy_eV": 4.8, "fs": 1239, "steps": 186, "drift_in_energy_as_percent_of_the_kick": -0.2}], "course_of_the_weakest_damaging_kick_in_r²SCAN": {"kick_eV": 13.1, "columns": ["fs", "the struck atom's distance from its site, Å", "its kinetic energy, eV", "the cell's potential energy, eV"], "rows": [[7.61, 0.35, 12.58, 0.5], [10.05, 0.47, 12.24, 0.83], [15.06, 0.69, 11.34, 1.63], [22.98, 1.02, 9.82, 2.71], [34.41, 1.46, 8.44, 3.13], [49.86, 2.01, 6.99, 4.07], [76.1, 2.76, 2.98, 7.27], [111.08, 3.19, 0.76, 7.94], [169.88, 3.6, 0.33, 9.78], [252.38, 4.02, 0.24, 9.08], [376.92, 4.17, 0.19, 7.75], [556.92, 4.37, 0.08, 8.12], [834.42, 4.32, 0.58, 6.58], [1254.42, 4.05, 0.09, 5.3]], "highest_potential_energy": {"eV": 10.33, "as_percent_of_the_kick": 79, "fs": 222.4, "the_struck_atom's_distance_from_its_site_Å": 3.95}, "most_kinetic_energy_of_another_atom": {"element": "As", "eV": 1.55, "fs": 99.7}, "closest_approaches_Å": {"As–As": 2.81, "As–Ga": 2.18, "As–In": 2.16, "Ga–Ga": 2.65, "Ga–In": 2.42, "In–In": 3.11}, "error_of_the_PAW_files_for_two_free_atoms_that_close_as_percent_of_the_kick": {"As–Ga": 0.1, "As–In": -0.1}}, "what_it_leaves_in_r²SCAN": {"kick_eV": 13.1, "the_struck_atom_ends": "on a site of Ga, 4.1 Å from its start", "empty_sites": [{"element": "In", "from_the_struck_atom's_site_Å": 0.0}], "atoms_out_of_place": 2, "those_atoms": [{"atom": "the struck In (number 0)", "moved_Å": 4.1, "nearest_site": "Ga", "from_that_site_Å": 0.26, "from_the_nearest_empty_site_or_its_periodic_image_Å": 4.1, "neighbours_Å": [["As", 2.59], ["As", 2.59], ["As", 2.73], ["As", 2.79], ["Ga", 3.07]]}, {"atom": "another Ga (number 1)", "moved_Å": 2.82, "nearest_site": "As", "from_that_site_Å": 2.28, "from_the_nearest_empty_site_or_its_periodic_image_Å": 4.9, "neighbours_Å": [["As", 2.45], ["As", 2.55], ["As", 2.56], ["As", 2.56], ["Ga", 3.0], ["In", 3.07], ["In", 3.07]]}], "atoms_that_took_a_like_atom's_site": 0, "stored_energy_eV": 3.86, "stored_as_percent_of_the_kick": 29}, "energies_by_method": {"about": "Single points in VASP, without spin, on the r²SCAN structures from the kick of 13.1 eV, each less the perfect cell's energy in the same method. They show how far the methods agree on the energies behind the threshold, and aren't thresholds themselves.", "potential_energy_of_its_highest_frame": {"r²SCAN": {"eV": 10.33}, "PBEsol": {"eV": 9.21, "percent_over_r²SCAN": -10.8}, "RPBE": {"eV": 9.42, "percent_over_r²SCAN": -8.8}, "HSE06": {"eV": 10.58, "percent_over_r²SCAN": 2.4}, "with_other_settings": {"r²SCAN on four k-points": {"eV": 10.31, "percent_over_r²SCAN": -0.2}}, "the_methods_agree_on_its_sign": true}, "energy_stored_in_the_relaxed_damage": {"r²SCAN": {"eV": 3.86}, "PBEsol": {"eV": 3.32, "percent_over_r²SCAN": -13.9}, "RPBE": {"eV": 3.29, "percent_over_r²SCAN": -14.8}, "HSE06": {"eV": 4.03, "percent_over_r²SCAN": 4.3}, "with_other_settings": {"r²SCAN on four k-points": {"eV": 3.87, "percent_over_r²SCAN": 0.2}}, "the_methods_agree_on_its_sign": true}, "spin": "In r²SCAN, a start from parallel moments on the atoms around the damage finds no lower state with spin."}, "projectiles_from_r²SCAN's_threshold_for_any_damage": {"about": "The least energy with which each could hand a free atom of this element 12.5 eV, in one head-on collision. These aren't a real ion's thresholds: it loses energy on its way in and pushes on several atoms at once, but in a compound can hand on more by way of another element's atom.", "ions_eV": {"H": 362.0, "He": 96.0, "B": 39.7, "F": 25.7, "Ar": 16.3, "As": 13.1, "Xe": 12.6}, "electron_keV": 453.0}, "structures": {"about": "Lengths are in Å, positions are Cartesian, and atoms are counted from 0.", "primitive_cell": {"symbols": ["In", "Ga", "As", "As"], "cell": [[4.1531, 0.0, 0.0], [0.0, 4.1531, 0.0], [0.0, 0.0, 5.9211]], "positions": [[0.0, 0.0, 0.0], [2.0765, 2.0765, 2.9606], [0.0, 2.0765, 1.5979], [2.0765, 0.0, 4.3232]]}, "struck_atom_of_the_primitive_cell": 0, "supercell_in_primitive_vectors": [[3, 0, 2], [0, 3, 2], [-3, 0, 2]], "struck_atom_of_the_supercell": {"number": 0, "starts_at": [-8.306, 0.0, 11.842]}, "supercell_after_the_kick_of_13.1_eV": {"symbols": ["In", "Ga", "As", "As", "In", "Ga", "As", "As", "In", "Ga", "As", "As", "In", "Ga", "As", "As", "In", "Ga", "As", "As", "In", "Ga", "As", "As", "In", "Ga", "As", "As", "In", "Ga", "As", "As", "In", "Ga", "As", "As", "In", "Ga", "As", "As", "In", "Ga", "As", "As", "In", "Ga", "As", "As", "In", "Ga", "As", "As", "In", "Ga", "As", "As", "In", "Ga", "As", "As", "In", "Ga", "As", "As", "In", "Ga", "As", "As", "In", "Ga", "As", "As", "In", "Ga", "As", "As", "In", "Ga", "As", "As", "In", "Ga", "As", "As", "In", "Ga", "As", "As", "In", "Ga", "As", "As", "In", "Ga", "As", "As", "In", "Ga", "As", "As", "In", "Ga", "As", "As", "In", "Ga", "As", "As", "In", "Ga", "As", "As", "In", "Ga", "As", "As", "In", "Ga", "As", "As", "In", "Ga", "As", "As", "In", "Ga", "As", "As", "In", "Ga", "As", "As", "In", "Ga", "As", "As", "In", "Ga", "As", "As", "In", "Ga", "As", "As"], "cell": [[12.4592, 0.0, 11.8422], [0.0, 12.4592, 11.8422], [-12.4592, 0.0, 11.8422]], "positions": [[-6.09, 1.86, 14.75], [-8.32, 3.97, 14.71], [-8.43, 1.95, 13.33], [-6.22, -0.23, 16.28], [-8.33, 4.08, 11.64], [-6.16, 6.36, 14.81], [-8.31, 6.2, 13.44], [-6.25, 4.24, 16.2], [-8.33, 4.2, 17.92], [-6.23, 6.28, 20.78], [-8.32, 6.31, 19.41], [-6.23, 4.17, 22.1], [-8.31, 8.37, 17.79], [-6.24, 10.51, 20.81], [-8.3, 10.4, 19.4], [-6.26, 8.36, 22.1], [-4.14, -0.01, 5.92], [-2.09, 2.06, 8.88], [-4.16, 2.06, 7.52], [-2.09, -0.02, 10.23], [-4.28, -0.07, 11.67], [-2.02, 2.05, 14.78], [-3.97, 2.02, 13.28], [-2.07, -0.01, 16.16], [-4.12, -0.05, 17.8], [-2.05, 2.06, 20.72], [-4.16, 2.05, 19.38], [-2.03, -0.01, 22.09], [-4.14, 4.17, 11.81], [-2.06, 6.25, 14.8], [-4.13, 6.24, 13.42], [-2.09, 4.14, 16.14], [-4.06, 4.15, 17.85], [-2.07, 6.23, 20.73], [-4.17, 6.26, 19.38], [-2.08, 4.15, 22.08], [-4.13, 8.33, 11.84], [-2.03, 10.39, 14.77], [-4.13, 10.39, 13.44], [-2.07, 8.32, 16.16], [-4.13, 8.34, 17.78], [-2.07, 10.38, 20.7], [-4.17, 10.4, 19.39], [-2.1, 8.31, 22.08], [-4.18, 8.33, 23.69], [-2.12, 10.38, 26.62], [-4.19, 10.41, 25.27], [-2.08, 8.32, 28.01], [0.17, -0.04, -0.13], [1.93, 1.95, 2.94], [-0.07, 2.02, 1.54], [2.07, -0.06, 4.33], [0.0, -0.02, 5.92], [2.07, 2.09, 8.91], [0.01, 2.05, 7.53], [2.07, -0.01, 10.25], [-0.02, 0.0, 11.84], [2.1, 2.07, 14.8], [0.04, 2.08, 13.43], [2.09, 0.0, 16.17], [0.0, -0.01, 17.76], [2.07, 1.91, 20.76], [0.01, 2.06, 19.35], [2.42, 0.01, 22.27], [-0.1, 4.16, 6.02], [2.07, 6.29, 8.95], [0.02, 6.27, 7.54], [2.08, 4.17, 10.25], [0.0, 4.16, 11.84], [2.1, 6.23, 14.8], [0.01, 6.24, 13.44], [2.08, 4.15, 16.16], [0.0, 4.13, 17.76], [2.06, 6.21, 20.69], [-0.01, 6.23, 19.34], [2.0, 4.11, 22.01], [0.0, 4.14, 23.68], [1.99, 6.32, 26.65], [-0.04, 6.23, 25.26], [2.05, 4.15, 28.0], [0.04, 8.33, 11.86], [2.21, 10.35, 14.7], [0.04, 10.42, 13.44], [2.09, 8.31, 16.14], [0.02, 8.3, 17.73], [2.07, 10.38, 20.72], [0.01, 10.36, 19.35], [2.04, 8.28, 22.07], [-0.03, 8.32, 23.68], [2.06, 10.4, 26.64], [-0.02, 10.39, 25.28], [2.07, 8.35, 28.03], [-0.02, 8.35, 29.62], [2.1, 10.52, 32.66], [0.03, 10.41, 31.23], [2.11, 8.37, 33.95], [4.13, -0.02, 5.94], [6.23, 2.08, 8.91], [4.15, 2.05, 7.54], [6.24, -0.01, 10.25], [4.16, 0.01, 11.84], [6.23, 2.07, 14.8], [4.17, 2.09, 13.43], [6.23, 0.01, 16.17], [4.15, 0.0, 17.79], [6.23, 1.9, 20.77], [4.15, 2.07, 19.38], [5.89, 0.0, 22.28], [4.16, 4.2, 11.86], [6.21, 6.21, 14.8], [4.16, 6.3, 13.42], [6.23, 4.14, 16.17], [4.15, 4.12, 17.77], [6.23, 6.2, 20.71], [4.15, 6.22, 19.35], [6.27, 4.1, 22.03], [4.16, 8.51, 11.93], [6.11, 10.29, 14.71], [4.17, 10.75, 13.28], [6.23, 8.27, 16.16], [4.15, 8.29, 17.75], [6.23, 10.38, 20.72], [4.15, 10.36, 19.37], [6.26, 8.28, 22.08], [4.15, 8.38, 23.6], [6.25, 10.42, 26.64], [4.15, 10.37, 25.29], [6.23, 8.38, 28.04], [8.35, 0.01, 11.83], [10.37, 2.05, 14.79], [8.3, 2.08, 13.43], [10.38, -0.01, 16.16], [8.31, 4.16, 11.84], [10.36, 6.24, 14.81], [8.3, 6.24, 13.44], [10.39, 4.15, 16.15], [8.3, 4.13, 17.77], [10.38, 6.24, 20.73], [8.31, 6.22, 19.35], [10.4, 4.16, 22.07], [8.29, 8.3, 17.75], [10.41, 10.38, 20.73], [8.32, 10.35, 19.39], [10.41, 8.31, 22.1]]}}, "run_times": ["r²SCAN relaxation of the crystal's own cell in VASP (4 atoms): 435 s on 16 vCPUs (Intel Xeon).", "r²SCAN relaxation in VASP (144 atoms): 983 s on 32 vCPUs (AMD EPYC).", "a leg of a r²SCAN trajectory in VASP, 22 runs (144 atoms): 1,208 to 3,766 s each on 32 vCPUs (AMD EPYC, Intel Xeon).", "r²SCAN relaxation after a trajectory, in VASP, 2 runs (144 atoms): 1,078 to 1,271 s each on 32 vCPUs (AMD EPYC).", "single points in VASP (r²SCAN, PBEsol, RPBE), 3 runs (144 atoms): 431 to 611 s each on 32 vCPUs (AMD EPYC, Intel Xeon).", "single point in VASP (r²SCAN), 4 runs (144 atoms): 736 to 1,174 s each on 32 vCPUs (AMD EPYC, Intel Xeon).", "single points in VASP (r²SCAN, HSE06), 3 runs (144 atoms): 8,226 to 10,129 s each on 32 vCPUs (AMD EPYC, Intel Xeon).", "r²SCAN single point in VASP, with Bader's charges by critic2 (144 atoms): 457 s on 32 vCPUs (Intel Xeon)."]}